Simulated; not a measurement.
{"material": "amorphous La₀.₆Ta₀.₄O₁.₁₆N₀.₅ on 4H-SiC", "family": "amorphous insulators on GaN and silicon carbide", "design": {"channel": "4H-SiC", "host": "La", "guest": "Ta", "share": 0.4, "nitrogen": 0.3}, "what": "one periodic stack of amorphous La₀.₆Ta₀.₄O₁.₁₆N₀.₅ and 4H-SiC(0001), with two interfaces", "formula": "La21Ta14C120H24N21O47Si120", "method": "Quenched from the melt with the learned potential PET-MAD, and partly relaxed in r²SCAN with the channel's inner planes held. The barriers use this stack's line-up, HSE06 edges for the channel, and dielectric-dependent PBE0 edges for the vibrating glass. The channel is two mirrored halves, whose backs are capped with hydrogen and face each other across a gap.", "check_against_measurements": {"summary": "Barriers for holes were compared with 18 photoemission values from three groups, mostly of simple oxides on GaN. A change of insulator within one group's values was 0.63 eV off, against 1.03 eV for predicting no change, but among the metal oxides alone it was hardly better than predicting no change. Barriers for electrons failed the same check (1.6 eV off, no better than no change), and oxynitrides, the interface's own dipole and the other properties are unchecked.", "properties": {"barrier for holes": {"bar": "missed, with an error in a change of 0.63 eV, where 0.5 was allowed and predicting no change gives 1.03", "least_change_taken_as_resolved": "0.65 eV"}}, "failed": {"barrier for electrons": "an error in a change of 1.63 eV, against a bar of 0.50 and 1.60 for predicting no change"}}, "known_limit": "Against 12 measured cases on GaN and SiC, ten of this method's conduction edges were within about 0.8 eV, as often high as low. MgO's was about 3 eV too low, and that of an oxide of Al and Ti 1.5 eV too high. So a change in the barrier for electrons between insulators was no better than predicting none.", "caveats": ["By our own rule, a cell is partly crystallised if its cations' strongest Bragg peak is over half a perfect crystal's. Glassy ones have 0.15 to 0.4 of it, and some lie between.", "The hybrid's gaps of these glasses can miss those of real films by about 2 eV either way. Silica's is 9.9 eV against a measured 8.9 (Afanas'ev and Stesmans, 2000), and MgO's barriers on GaN are 2.3 eV for holes and 0.1 for electrons, against a measured 1.2 and 2.8 (Supardan and colleagues, 2019)."], "quench_ps": 13.8, "partly_crystallised": false, "strongest_bragg_peak_of_the_cations": 0.331, "barriers_ev": {"electrons": -0.563, "holes": 1.559}, "r2scan_gap_at_one_k_point_ev": 1.598, "largest_force_left_ev_angstrom": 0.087, "structure_from_learned_potential": {"lattice_angstrom": [[9.228, 5.328, 0.0], [-9.228, 5.328, 0.0], [0.0, 0.0, 46.244]], "sites_fractional": [["Si", 0.0097, 0.5019, 0.592], ["Si", 0.1637, 0.8308, 0.5938], ["Si", 0.0029, 0.0021, 0.5932], ["Si", 0.17, 0.335, 0.5917], ["Si", 0.3357, 0.6709, 0.593], ["Si", 0.3359, 0.1709, 0.5948], ["Si", 0.4996, 0.501, 0.5914], ["Si", 0.6653, 0.8394, 0.5929], ["Si", 0.4966, 0.0019, 0.5934], ["Si", 0.6718, 0.3378, 0.5941], ["Si", 0.832, 0.6708, 0.5923], ["Si", 0.8401, 0.1713, 0.5927], ["C", 0.1702, 0.6704, 0.5786], ["C", 0.3304, 0.0014, 0.5801], ["C", 0.169, 0.1678, 0.5795], ["C", 0.3337, 0.5024, 0.5787], ["C", 0.5001, 0.8378, 0.579], ["C", 0.5032, 0.3345, 0.5793], ["C", 0.6659, 0.6707, 0.5791], ["C", 0.8362, 0.0026, 0.5795], ["C", 0.6693, 0.1687, 0.5805], ["C", 0.8383, 0.5041, 0.5801], ["C", 0.0001, 0.8354, 0.5795], ["C", 0.0036, 0.3341, 0.5781], ["Si", 0.1675, 0.6677, 0.5382], ["Si", 0.3325, 0.0002, 0.5389], ["Si", 0.1672, 0.1665, 0.5384], ["Si", 0.3331, 0.5004, 0.538], ["Si", 0.4997, 0.8341, 0.5383], ["Si", 0.5004, 0.3329, 0.5385], ["Si", 0.6665, 0.6675, 0.5382], ["Si", 0.8339, 0.0004, 0.5384], ["Si", 0.6669, 0.167, 0.5388], ["Si", 0.8339, 0.5006, 0.5386], ["Si", 0.0002, 0.8339, 0.5384], ["Si", 0.0005, 0.3333, 0.5378], ["C", 0.1667, 0.5, 0.5247], ["C", 0.3333, 0.8333, 0.5247], ["C", 0.1667, 1.0, 0.5247], ["C", 0.3333, 0.3333, 0.5247], ["C", 0.5, 0.6667, 0.5247], ["C", 0.5, 0.1667, 0.5247], ["C", 0.6667, 0.5, 0.5247], ["C", 0.8333, 0.8333, 0.5247], ["C", 0.6667, 1.0, 0.5247], ["C", 0.8333, 0.3333, 0.5247], ["C", 0.0, 0.6667, 0.5247], ["C", 0.0, 0.1667, 0.5247], ["Si", 0.1667, 0.5, 0.4837], ["Si", 0.3333, 0.8333, 0.4837], ["Si", 0.1667, 1.0, 0.4837], ["Si", 0.3333, 0.3333, 0.4837], ["Si", 0.5, 0.6667, 0.4837], ["Si", 0.5, 0.1667, 0.4837], ["Si", 0.6667, 0.5, 0.4837], ["Si", 0.8333, 0.8333, 0.4837], ["Si", 0.6667, 1.0, 0.4837], ["Si", 0.8333, 0.3333, 0.4837], ["Si", 0.0, 0.6667, 0.4837], ["Si", 0.0, 0.1667, 0.4837], ["C", 0.1667, 0.6667, 0.4701], ["C", 0.3333, 0.0, 0.4701], ["C", 0.1667, 0.1667, 0.4701], ["C", 0.3333, 0.5, 0.4701], ["C", 0.5, 0.8333, 0.4701], ["C", 0.5, 0.3333, 0.4701], ["C", 0.6667, 0.6667, 0.4701], ["C", 0.8333, 0.0, 0.4701], ["C", 0.6667, 0.1667, 0.4701], ["C", 0.8333, 0.5, 0.4701], ["C", 0.0, 0.8333, 0.4701], ["C", 0.0, 0.3333, 0.4701], ["Si", 0.1667, 0.6667, 0.4292], ["Si", 0.3333, 0.0, 0.4292], ["Si", 0.1667, 0.1667, 0.4292], ["Si", 0.3333, 0.5, 0.4292], ["Si", 0.5, 0.8333, 0.4292], ["Si", 0.5, 0.3333, 0.4292], ["Si", 0.6667, 0.6667, 0.4292], ["Si", 0.8333, 0.0, 0.4292], ["Si", 0.6667, 0.1667, 0.4292], ["Si", 0.8333, 0.5, 0.4292], ["Si", 0.0, 0.8333, 0.4292], ["Si", 0.0, 0.3333, 0.4292], ["C", 1.0, 0.5, 0.4158], ["C", 0.1667, 0.8333, 0.4158], ["C", 0.0, 0.0, 0.4158], ["C", 0.1667, 0.3333, 0.4158], ["C", 0.3333, 0.6667, 0.4158], ["C", 0.3333, 0.1667, 0.4158], ["C", 0.5, 0.5, 0.4158], ["C", 0.6667, 0.8333, 0.4158], ["C", 0.5, 1.0, 0.4158], ["C", 0.6667, 0.3333, 0.4158], ["C", 0.8333, 0.6667, 0.4158], ["C", 0.8333, 0.1667, 0.4158], ["Si", 1.0, 0.5, 0.3748], ["Si", 0.1667, 0.8333, 0.3748], ["Si", 0.0, 0.0, 0.3748], ["Si", 0.1667, 0.3333, 0.3748], ["Si", 0.3333, 0.6667, 0.3748], ["Si", 0.3333, 0.1667, 0.3748], ["Si", 0.5, 0.5, 0.3748], ["Si", 0.6667, 0.8333, 0.3748], ["Si", 0.5, 1.0, 0.3748], ["Si", 0.6667, 0.3333, 0.3748], ["Si", 0.8333, 0.6667, 0.3748], ["Si", 0.8333, 0.1667, 0.3748], ["C", 0.1667, 0.6667, 0.3612], ["C", 0.3333, 0.0, 0.3612], ["C", 0.1667, 0.1667, 0.3612], ["C", 0.3333, 0.5, 0.3612], ["C", 0.5, 0.8333, 0.3612], ["C", 0.5, 0.3333, 0.3612], ["C", 0.6667, 0.6667, 0.3612], ["C", 0.8333, 0.0, 0.3612], ["C", 0.6667, 0.1667, 0.3612], ["C", 0.8333, 0.5, 0.3612], ["C", 0.0, 0.8333, 0.3612], ["C", 0.0, 0.3333, 0.3612], ["H", 0.1667, 0.6667, 0.338], ["H", 0.3333, 0.0, 0.338], ["H", 0.1667, 0.1667, 0.338], ["H", 0.3333, 0.5, 0.338], ["H", 0.5, 0.8333, 0.338], ["H", 0.5, 0.3333, 0.338], ["H", 0.6667, 0.6667, 0.338], ["H", 0.8333, 0.0, 0.338], ["H", 0.6667, 0.1667, 0.338], ["H", 0.8333, 0.5, 0.338], ["H", 0.0, 0.8333, 0.338], ["H", 0.0, 0.3333, 0.338], ["Si", 0.0002, 0.5013, 0.9992], ["Si", 0.1656, 0.8321, 0.0002], ["Si", 0.9971, 0.0028, 0.0012], ["Si", 0.1707, 0.3373, 0.9988], ["Si", 0.3359, 0.6669, 0.9984], ["Si", 0.3313, 0.1694, 0.0018], ["Si", 0.5031, 0.4994, 0.9987], ["Si", 0.666, 0.8427, 0.9973], ["Si", 0.4953, 0.9986, 0.0003], ["Si", 0.6625, 0.3259, 0.9991], ["Si", 0.8305, 0.6677, 0.0078], ["Si", 0.8379, 0.1673, 0.0001], ["C", 0.1669, 0.6668, 0.0129], ["C", 0.3293, 0.9999, 0.0143], ["C", 0.1652, 0.1689, 0.0142], ["C", 0.337, 0.5012, 0.0129], ["C", 0.498, 0.8338, 0.0133], ["C", 0.5009, 0.3333, 0.0137], ["C", 0.6655, 0.6713, 0.0129], ["C", 0.8322, 0.0005, 0.0144], ["C", 0.6674, 0.164, 0.0133], ["C", 0.8307, 0.4988, 0.0129], ["C", 0.9999, 0.8343, 0.0134], ["C", 0.0023, 0.3367, 0.0132], ["Si", 0.1676, 0.6667, 0.054], ["Si", 0.3329, 0.9997, 0.0547], ["Si", 0.1664, 0.1679, 0.0547], ["Si", 0.3338, 0.5, 0.0538], ["Si", 0.4998, 0.8335, 0.0539], ["Si", 0.4999, 0.3331, 0.0544], ["Si", 0.6655, 0.6678, 0.0547], ["Si", 0.8325, 0.0003, 0.0546], ["Si", 0.6666, 0.1656, 0.0542], ["Si", 0.8327, 0.4989, 0.0549], ["Si", 0.0008, 0.8342, 0.0553], ["Si", 0.001, 0.3341, 0.0541], ["C", 0.1667, 0.5, 0.0679], ["C", 0.3333, 0.8333, 0.0679], ["C", 0.1667, 1.0, 0.0679], ["C", 0.3333, 0.3333, 0.0679], ["C", 0.5, 0.6667, 0.0679], ["C", 0.5, 0.1667, 0.0679], ["C", 0.6667, 0.5, 0.0679], ["C", 0.8333, 0.8333, 0.0679], ["C", 0.6667, 1.0, 0.0679], ["C", 0.8333, 0.3333, 0.0679], ["C", 0.0, 0.6667, 0.0679], ["C", 0.0, 0.1667, 0.0679], ["Si", 0.1667, 0.5, 0.1089], ["Si", 0.3333, 0.8333, 0.1089], ["Si", 0.1667, 1.0, 0.1089], ["Si", 0.3333, 0.3333, 0.1089], ["Si", 0.5, 0.6667, 0.1089], ["Si", 0.5, 0.1667, 0.1089], ["Si", 0.6667, 0.5, 0.1089], ["Si", 0.8333, 0.8333, 0.1089], ["Si", 0.6667, 1.0, 0.1089], ["Si", 0.8333, 0.3333, 0.1089], ["Si", 0.0, 0.6667, 0.1089], ["Si", 0.0, 0.1667, 0.1089], ["C", 0.1667, 0.6667, 0.1225], ["C", 0.3333, 0.0, 0.1225], ["C", 0.1667, 0.1667, 0.1225], ["C", 0.3333, 0.5, 0.1225], ["C", 0.5, 0.8333, 0.1225], ["C", 0.5, 0.3333, 0.1225], ["C", 0.6667, 0.6667, 0.1225], ["C", 0.8333, 0.0, 0.1225], ["C", 0.6667, 0.1667, 0.1225], ["C", 0.8333, 0.5, 0.1225], ["C", 0.0, 0.8333, 0.1225], ["C", 0.0, 0.3333, 0.1225], ["Si", 0.1667, 0.6667, 0.1634], ["Si", 0.3333, 0.0, 0.1634], ["Si", 0.1667, 0.1667, 0.1634], ["Si", 0.3333, 0.5, 0.1634], ["Si", 0.5, 0.8333, 0.1634], ["Si", 0.5, 0.3333, 0.1634], ["Si", 0.6667, 0.6667, 0.1634], ["Si", 0.8333, 0.0, 0.1634], ["Si", 0.6667, 0.1667, 0.1634], ["Si", 0.8333, 0.5, 0.1634], ["Si", 0.0, 0.8333, 0.1634], ["Si", 0.0, 0.3333, 0.1634], ["C", 1.0, 0.5, 0.1768], ["C", 0.1667, 0.8333, 0.1768], ["C", 0.0, 0.0, 0.1768], ["C", 0.1667, 0.3333, 0.1768], ["C", 0.3333, 0.6667, 0.1768], ["C", 0.3333, 0.1667, 0.1768], ["C", 0.5, 0.5, 0.1768], ["C", 0.6667, 0.8333, 0.1768], ["C", 0.5, 1.0, 0.1768], ["C", 0.6667, 0.3333, 0.1768], ["C", 0.8333, 0.6667, 0.1768], ["C", 0.8333, 0.1667, 0.1768], ["Si", 1.0, 0.5, 0.2178], ["Si", 0.1667, 0.8333, 0.2178], ["Si", 0.0, 0.0, 0.2178], ["Si", 0.1667, 0.3333, 0.2178], ["Si", 0.3333, 0.6667, 0.2178], ["Si", 0.3333, 0.1667, 0.2178], ["Si", 0.5, 0.5, 0.2178], ["Si", 0.6667, 0.8333, 0.2178], ["Si", 0.5, 1.0, 0.2178], ["Si", 0.6667, 0.3333, 0.2178], ["Si", 0.8333, 0.6667, 0.2178], ["Si", 0.8333, 0.1667, 0.2178], ["C", 0.1667, 0.6667, 0.2314], ["C", 0.3333, 0.0, 0.2314], ["C", 0.1667, 0.1667, 0.2314], ["C", 0.3333, 0.5, 0.2314], ["C", 0.5, 0.8333, 0.2314], ["C", 0.5, 0.3333, 0.2314], ["C", 0.6667, 0.6667, 0.2314], ["C", 0.8333, 0.0, 0.2314], ["C", 0.6667, 0.1667, 0.2314], ["C", 0.8333, 0.5, 0.2314], ["C", 0.0, 0.8333, 0.2314], ["C", 0.0, 0.3333, 0.2314], ["H", 0.1667, 0.6667, 0.2546], ["H", 0.3333, 0.0, 0.2546], ["H", 0.1667, 0.1667, 0.2546], ["H", 0.3333, 0.5, 0.2546], ["H", 0.5, 0.8333, 0.2546], ["H", 0.5, 0.3333, 0.2546], ["H", 0.6667, 0.6667, 0.2546], ["H", 0.8333, 0.0, 0.2546], ["H", 0.6667, 0.1667, 0.2546], ["H", 0.8333, 0.5, 0.2546], ["H", 0.0, 0.8333, 0.2546], ["H", 0.0, 0.3333, 0.2546], ["O", 0.17, 0.3255, 0.628], ["Ta", 0.0088, 0.3923, 0.7107], ["Ta", 0.6608, 0.3939, 0.8632], ["O", 0.846, 0.4162, 0.8446], ["La", 0.9035, 0.5459, 0.6557], ["La", 0.96, 0.0664, 0.728], ["N", 0.6589, 0.8593, 0.9613], ["La", 0.5025, 0.3467, 0.7985], ["O", 0.3246, 0.1663, 0.9659], ["O", 0.8264, 0.7245, 0.9325], ["O", 0.8796, 0.695, 0.6956], ["La", 0.7429, 0.7695, 0.6628], ["N", 0.7687, 0.9023, 0.8912], ["N", 0.042, 0.0199, 0.8212], ["O", 0.6572, 0.2315, 0.7891], ["N", 0.8669, 0.1835, 0.6304], ["O", 0.1382, 0.592, 0.7245], ["O", 0.6779, 0.5337, 0.8327], ["N", 0.4688, 0.286, 0.7471], ["N", 0.6806, 0.3486, 0.6319], ["Ta", 0.6256, 0.7819, 0.7645], ["O", 0.5265, 0.5057, 0.9644], ["O", 0.6829, 0.8787, 0.7999], ["Ta", 0.2827, 0.506, 0.8404], ["O", 0.8061, 0.4909, 0.755], ["N", 0.3435, 0.1834, 0.6326], ["O", 0.508, 0.1952, 0.6808], ["Ta", 0.9241, 0.8813, 0.9056], ["O", 0.7119, 0.2916, 0.8923], ["La", 0.7944, 0.4898, 0.9314], ["O", 0.7867, 0.7862, 0.7472], ["O", 0.3865, 0.9877, 0.7358], ["La", 0.5186, 0.9928, 0.802], ["N", 0.2581, 0.3134, 0.8395], ["O", 0.6672, 0.3154, 0.9647], ["O", 0.0305, 0.4974, 0.6265], ["N", 0.5391, 0.4923, 0.6789], ["N", 0.3216, 0.0579, 0.7922], ["La", 0.9057, 0.4111, 0.7937], ["Ta", 0.4702, 0.8516, 0.7245], ["Ta", 0.5157, 0.3352, 0.6523], ["O", 0.162, 0.8411, 0.9641], ["N", 0.8294, 0.3554, 0.6954], ["Ta", 0.318, 0.0096, 0.9458], ["O", 0.9332, 0.2197, 0.8182], ["O", 0.9959, 0.0094, 0.9663], ["N", 0.1704, 0.3328, 0.9614], ["O", 0.0486, 0.7273, 0.8025], ["O", 0.8568, 0.1653, 0.9648], ["O", 0.008, 0.5909, 0.9047], ["La", 0.6651, 0.1081, 0.6616], ["O", 0.1487, 0.8184, 0.6292], ["O", 0.8273, 0.6794, 0.6279], ["Ta", 0.4524, 0.8433, 0.8674], ["O", 0.4522, 0.8093, 0.907], ["O", 0.4902, 0.2433, 0.848], ["La", 0.6682, 0.2285, 0.7353], ["N", 0.9788, 0.8303, 0.8702], ["Ta", 0.1201, 0.9272, 0.7973], ["La", 0.2899, 0.9807, 0.6627], ["O", 0.1944, 0.2441, 0.7727], ["La", 0.2399, 0.0802, 0.8699], ["Ta", 0.0075, 0.1706, 0.6515], ["La", 0.7577, 0.7957, 0.8429], ["La", 0.2809, 0.5178, 0.7584], ["O", 0.1897, 0.0789, 0.7122], ["La", 0.5709, 0.6727, 0.9298], ["O", 0.3325, 0.6575, 0.9636], ["N", 0.1005, 0.0773, 0.9115], ["La", 0.8506, 0.2078, 0.8679], ["O", 0.3615, 0.0318, 0.9067], ["O", 0.4676, 0.6877, 0.8466], ["O", 0.8692, 0.0233, 0.6805], ["O", 0.0098, 0.0135, 0.6298], ["O", 0.4579, 0.8945, 0.6856], ["N", 0.0963, 0.3063, 0.6867], ["N", 0.4831, 0.6773, 0.7249], ["Ta", 0.106, 0.2186, 0.8097], ["O", 0.6337, 0.4996, 0.8919], ["Ta", 0.3029, 0.1018, 0.7457], ["La", 0.6169, 0.5282, 0.7242], ["O", 0.9923, 0.507, 0.9642], ["La", 0.3306, 0.5201, 0.6609], ["Ta", 0.0328, 0.1719, 0.9409], ["N", 0.4716, 0.0024, 0.9634], ["La", 0.1596, 0.5335, 0.9288], ["O", 0.4174, 0.7804, 0.7696], ["O", 0.4924, 0.4943, 0.6267], ["O", 0.4851, 0.0052, 0.6287], ["O", 0.1793, 0.5182, 0.8711], ["O", 0.3404, 0.6687, 0.6279], ["O", 0.6649, 0.8531, 0.6281], ["La", 0.9876, 0.7006, 0.7367], ["O", 0.0741, 0.9413, 0.7587], ["N", 0.951, 0.2858, 0.7458], ["N", 0.1796, 0.4894, 0.8068], ["N", 0.6116, 0.0075, 0.8538], ["La", 0.0472, 0.6571, 0.8584], ["O", 0.9641, 0.2613, 0.9135], ["La", 0.6596, 0.0377, 0.9317], ["N", 0.6581, 0.9727, 0.7399], ["O", 0.2959, 0.859, 0.852], ["O", 0.5236, 0.5784, 0.7771]]}, "structure_after_r2scan": {"lattice_angstrom": [[9.228, 5.328, 0.0], [-9.228, 5.328, 0.0], [0.0, 0.0, 46.244]], "sites_fractional": [["Si", 0.0086, 0.5014, 0.5918], ["Si", 0.163, 0.8298, 0.5932], ["Si", 0.0011, 0.0009, 0.5928], ["Si", 0.1676, 0.3334, 0.5916], ["Si", 0.3344, 0.6684, 0.5928], ["Si", 0.3333, 0.1681, 0.5943], ["Si", 0.4975, 0.4984, 0.5914], ["Si", 0.6641, 0.837, 0.5929], ["Si", 0.4941, 0.9987, 0.5929], ["Si", 0.669, 0.3348, 0.5934], ["Si", 0.8312, 0.6692, 0.5921], ["Si", 0.8377, 0.1693, 0.5924], ["C", 0.1695, 0.6691, 0.5785], ["C", 0.3293, 0.9999, 0.5797], ["C", 0.1673, 0.1667, 0.5793], ["C", 0.3322, 0.5003, 0.5787], ["C", 0.499, 0.8354, 0.579], ["C", 0.5011, 0.3327, 0.579], ["C", 0.6643, 0.6684, 0.5792], ["C", 0.8344, 0.0008, 0.5794], ["C", 0.667, 0.1663, 0.5803], ["C", 0.8367, 0.5022, 0.58], ["C", 0.9989, 0.8344, 0.5793], ["C", 0.0019, 0.3332, 0.5781], ["Si", 0.1675, 0.6675, 0.5381], ["Si", 0.3323, 1.0, 0.5387], ["Si", 0.167, 0.1664, 0.5384], ["Si", 0.3327, 0.4999, 0.538], ["Si", 0.4996, 0.8336, 0.5383], ["Si", 0.5, 0.3326, 0.5384], ["Si", 0.6661, 0.6671, 0.5383], ["Si", 0.8336, 0.0, 0.5384], ["Si", 0.6667, 0.1665, 0.5387], ["Si", 0.8338, 0.5003, 0.5386], ["Si", 1.0, 0.8338, 0.5383], ["Si", 0.0003, 0.3331, 0.5378], ["C", 0.1667, 0.5, 0.5247], ["C", 0.3333, 0.8333, 0.5247], ["C", 0.1667, 1.0, 0.5247], ["C", 0.3333, 0.3333, 0.5247], ["C", 0.5, 0.6667, 0.5247], ["C", 0.5, 0.1667, 0.5247], ["C", 0.6667, 0.5, 0.5247], ["C", 0.8333, 0.8333, 0.5247], ["C", 0.6667, 1.0, 0.5247], ["C", 0.8333, 0.3333, 0.5247], ["C", 0.0, 0.6667, 0.5247], ["C", 0.0, 0.1667, 0.5247], ["Si", 0.1667, 0.5, 0.4837], ["Si", 0.3333, 0.8333, 0.4837], ["Si", 0.1667, 1.0, 0.4837], ["Si", 0.3333, 0.3333, 0.4837], ["Si", 0.5, 0.6667, 0.4837], ["Si", 0.5, 0.1667, 0.4837], ["Si", 0.6667, 0.5, 0.4837], ["Si", 0.8333, 0.8333, 0.4837], ["Si", 0.6667, 1.0, 0.4837], ["Si", 0.8333, 0.3333, 0.4837], ["Si", 0.0, 0.6667, 0.4837], ["Si", 0.0, 0.1667, 0.4837], ["C", 0.1667, 0.6667, 0.4701], ["C", 0.3333, 0.0, 0.4701], ["C", 0.1667, 0.1667, 0.4701], ["C", 0.3333, 0.5, 0.4701], ["C", 0.5, 0.8333, 0.4701], ["C", 0.5, 0.3333, 0.4701], ["C", 0.6667, 0.6667, 0.4701], ["C", 0.8333, 0.0, 0.4701], ["C", 0.6667, 0.1667, 0.4701], ["C", 0.8333, 0.5, 0.4701], ["C", 0.0, 0.8333, 0.4701], ["C", 0.0, 0.3333, 0.4701], ["Si", 0.1667, 0.6667, 0.4292], ["Si", 0.3333, 0.0, 0.4292], ["Si", 0.1667, 0.1667, 0.4292], ["Si", 0.3333, 0.5, 0.4292], ["Si", 0.5, 0.8333, 0.4292], ["Si", 0.5, 0.3333, 0.4292], ["Si", 0.6667, 0.6667, 0.4292], ["Si", 0.8333, 0.0, 0.4292], ["Si", 0.6667, 0.1667, 0.4292], ["Si", 0.8333, 0.5, 0.4292], ["Si", 0.0, 0.8333, 0.4292], ["Si", 0.0, 0.3333, 0.4292], ["C", 1.0, 0.5, 0.4158], ["C", 0.1667, 0.8333, 0.4158], ["C", 0.0, 0.0, 0.4158], ["C", 0.1667, 0.3333, 0.4158], ["C", 0.3333, 0.6667, 0.4158], ["C", 0.3333, 0.1667, 0.4158], ["C", 0.5, 0.5, 0.4158], ["C", 0.6667, 0.8333, 0.4158], ["C", 0.5, 1.0, 0.4158], ["C", 0.6667, 0.3333, 0.4158], ["C", 0.8333, 0.6667, 0.4158], ["C", 0.8333, 0.1667, 0.4158], ["Si", 1.0, 0.5, 0.3748], ["Si", 0.1667, 0.8333, 0.3748], ["Si", 0.0, 0.0, 0.3748], ["Si", 0.1667, 0.3333, 0.3748], ["Si", 0.3333, 0.6667, 0.3748], ["Si", 0.3333, 0.1667, 0.3748], ["Si", 0.5, 0.5, 0.3748], ["Si", 0.6667, 0.8333, 0.3748], ["Si", 0.5, 1.0, 0.3748], ["Si", 0.6667, 0.3333, 0.3748], ["Si", 0.8333, 0.6667, 0.3748], ["Si", 0.8333, 0.1667, 0.3748], ["C", 0.1667, 0.6667, 0.3612], ["C", 0.3333, 0.0, 0.3612], ["C", 0.1667, 0.1667, 0.3612], ["C", 0.3333, 0.5, 0.3612], ["C", 0.5, 0.8333, 0.3612], ["C", 0.5, 0.3333, 0.3612], ["C", 0.6667, 0.6667, 0.3612], ["C", 0.8333, 0.0, 0.3612], ["C", 0.6667, 0.1667, 0.3612], ["C", 0.8333, 0.5, 0.3612], ["C", 0.0, 0.8333, 0.3612], ["C", 0.0, 0.3333, 0.3612], ["H", 0.1667, 0.6667, 0.338], ["H", 0.3333, 0.0, 0.338], ["H", 0.1667, 0.1667, 0.338], ["H", 0.3333, 0.5, 0.338], ["H", 0.5, 0.8333, 0.338], ["H", 0.5, 0.3333, 0.338], ["H", 0.6667, 0.6667, 0.338], ["H", 0.8333, 0.0, 0.338], ["H", 0.6667, 0.1667, 0.338], ["H", 0.8333, 0.5, 0.338], ["H", 0.0, 0.8333, 0.338], ["H", 0.0, 0.3333, 0.338], ["Si", 0.0003, 0.4994, 0.9989], ["Si", 0.1651, 0.8297, 0.0002], ["Si", 0.9966, 0.9998, 0.0013], ["Si", 0.17, 0.3346, 0.9987], ["Si", 0.3357, 0.6646, 0.9985], ["Si", 0.3318, 0.1679, 0.0014], ["Si", 0.5028, 0.4968, 0.9989], ["Si", 0.6657, 0.8395, 0.9973], ["Si", 0.4953, 0.9969, 0.0001], ["Si", 0.6623, 0.3242, 0.9992], ["Si", 0.8305, 0.6659, 0.0068], ["Si", 0.8375, 0.165, 0.9999], ["C", 0.1669, 0.6651, 0.0128], ["C", 0.3294, 0.9986, 0.0141], ["C", 0.1654, 0.1665, 0.0139], ["C", 0.3364, 0.4989, 0.0128], ["C", 0.4979, 0.832, 0.0132], ["C", 0.5006, 0.3311, 0.0137], ["C", 0.6655, 0.6691, 0.0129], ["C", 0.8321, 0.9986, 0.0143], ["C", 0.6675, 0.1623, 0.0132], ["C", 0.8309, 0.4973, 0.0127], ["C", 0.9997, 0.8323, 0.0135], ["C", 0.0018, 0.3346, 0.0129], ["Si", 0.1675, 0.6664, 0.0539], ["Si", 0.3328, 0.9994, 0.0546], ["Si", 0.1664, 0.1675, 0.0545], ["Si", 0.3336, 0.4994, 0.0537], ["Si", 0.4998, 0.8333, 0.0538], ["Si", 0.4997, 0.3326, 0.0543], ["Si", 0.6658, 0.6676, 0.0546], ["Si", 0.8323, 0.9999, 0.0545], ["Si", 0.6665, 0.1651, 0.0541], ["Si", 0.8326, 0.4989, 0.0548], ["Si", 0.0004, 0.8336, 0.0552], ["Si", 0.0009, 0.3336, 0.0539], ["C", 0.1667, 0.5, 0.0679], ["C", 0.3333, 0.8333, 0.0679], ["C", 0.1667, 1.0, 0.0679], ["C", 0.3333, 0.3333, 0.0679], ["C", 0.5, 0.6667, 0.0679], ["C", 0.5, 0.1667, 0.0679], ["C", 0.6667, 0.5, 0.0679], ["C", 0.8333, 0.8333, 0.0679], ["C", 0.6667, 1.0, 0.0679], ["C", 0.8333, 0.3333, 0.0679], ["C", 0.0, 0.6667, 0.0679], ["C", 0.0, 0.1667, 0.0679], ["Si", 0.1667, 0.5, 0.1089], ["Si", 0.3333, 0.8333, 0.1089], ["Si", 0.1667, 1.0, 0.1089], ["Si", 0.3333, 0.3333, 0.1089], ["Si", 0.5, 0.6667, 0.1089], ["Si", 0.5, 0.1667, 0.1089], ["Si", 0.6667, 0.5, 0.1089], ["Si", 0.8333, 0.8333, 0.1089], ["Si", 0.6667, 1.0, 0.1089], ["Si", 0.8333, 0.3333, 0.1089], ["Si", 0.0, 0.6667, 0.1089], ["Si", 0.0, 0.1667, 0.1089], ["C", 0.1667, 0.6667, 0.1225], ["C", 0.3333, 0.0, 0.1225], ["C", 0.1667, 0.1667, 0.1225], ["C", 0.3333, 0.5, 0.1225], ["C", 0.5, 0.8333, 0.1225], ["C", 0.5, 0.3333, 0.1225], ["C", 0.6667, 0.6667, 0.1225], ["C", 0.8333, 0.0, 0.1225], ["C", 0.6667, 0.1667, 0.1225], ["C", 0.8333, 0.5, 0.1225], ["C", 0.0, 0.8333, 0.1225], ["C", 0.0, 0.3333, 0.1225], ["Si", 0.1667, 0.6667, 0.1634], ["Si", 0.3333, 0.0, 0.1634], ["Si", 0.1667, 0.1667, 0.1634], ["Si", 0.3333, 0.5, 0.1634], ["Si", 0.5, 0.8333, 0.1634], ["Si", 0.5, 0.3333, 0.1634], ["Si", 0.6667, 0.6667, 0.1634], ["Si", 0.8333, 0.0, 0.1634], ["Si", 0.6667, 0.1667, 0.1634], ["Si", 0.8333, 0.5, 0.1634], ["Si", 0.0, 0.8333, 0.1634], ["Si", 0.0, 0.3333, 0.1634], ["C", 1.0, 0.5, 0.1768], ["C", 0.1667, 0.8333, 0.1768], ["C", 0.0, 0.0, 0.1768], ["C", 0.1667, 0.3333, 0.1768], ["C", 0.3333, 0.6667, 0.1768], ["C", 0.3333, 0.1667, 0.1768], ["C", 0.5, 0.5, 0.1768], ["C", 0.6667, 0.8333, 0.1768], ["C", 0.5, 1.0, 0.1768], ["C", 0.6667, 0.3333, 0.1768], ["C", 0.8333, 0.6667, 0.1768], ["C", 0.8333, 0.1667, 0.1768], ["Si", 1.0, 0.5, 0.2178], ["Si", 0.1667, 0.8333, 0.2178], ["Si", 0.0, 0.0, 0.2178], ["Si", 0.1667, 0.3333, 0.2178], ["Si", 0.3333, 0.6667, 0.2178], ["Si", 0.3333, 0.1667, 0.2178], ["Si", 0.5, 0.5, 0.2178], ["Si", 0.6667, 0.8333, 0.2178], ["Si", 0.5, 1.0, 0.2178], ["Si", 0.6667, 0.3333, 0.2178], ["Si", 0.8333, 0.6667, 0.2178], ["Si", 0.8333, 0.1667, 0.2178], ["C", 0.1667, 0.6667, 0.2314], ["C", 0.3333, 0.0, 0.2314], ["C", 0.1667, 0.1667, 0.2314], ["C", 0.3333, 0.5, 0.2314], ["C", 0.5, 0.8333, 0.2314], ["C", 0.5, 0.3333, 0.2314], ["C", 0.6667, 0.6667, 0.2314], ["C", 0.8333, 0.0, 0.2314], ["C", 0.6667, 0.1667, 0.2314], ["C", 0.8333, 0.5, 0.2314], ["C", 0.0, 0.8333, 0.2314], ["C", 0.0, 0.3333, 0.2314], ["H", 0.1667, 0.6667, 0.2546], ["H", 0.3333, 0.0, 0.2546], ["H", 0.1667, 0.1667, 0.2546], ["H", 0.3333, 0.5, 0.2546], ["H", 0.5, 0.8333, 0.2546], ["H", 0.5, 0.3333, 0.2546], ["H", 0.6667, 0.6667, 0.2546], ["H", 0.8333, 0.0, 0.2546], ["H", 0.6667, 0.1667, 0.2546], ["H", 0.8333, 0.5, 0.2546], ["H", 0.0, 0.8333, 0.2546], ["H", 0.0, 0.3333, 0.2546], ["O", 0.1641, 0.3225, 0.628], ["Ta", 0.9966, 0.3843, 0.7116], ["Ta", 0.6588, 0.3869, 0.8625], ["O", 0.8441, 0.4101, 0.8445], ["La", 0.892, 0.5316, 0.6553], ["La", 0.944, 0.0559, 0.7277], ["N", 0.6609, 0.854, 0.961], ["La", 0.4919, 0.3331, 0.7984], ["O", 0.3263, 0.1642, 0.9654], ["O", 0.8319, 0.7113, 0.9338], ["O", 0.8995, 0.7036, 0.6924], ["La", 0.7424, 0.7633, 0.6627], ["N", 0.773, 0.8827, 0.8921], ["N", 0.0294, 0.0063, 0.8217], ["O", 0.6442, 0.2159, 0.7893], ["N", 0.8618, 0.1791, 0.6301], ["O", 0.1221, 0.5843, 0.7254], ["O", 0.6727, 0.5176, 0.8306], ["N", 0.4515, 0.2642, 0.7468], ["N", 0.6731, 0.3402, 0.6312], ["Ta", 0.6103, 0.7708, 0.7643], ["O", 0.5252, 0.4996, 0.9645], ["O", 0.6833, 0.868, 0.7987], ["Ta", 0.2867, 0.4931, 0.8408], ["O", 0.7862, 0.4748, 0.7543], ["N", 0.3388, 0.1776, 0.6321], ["O", 0.5009, 0.1873, 0.6808], ["Ta", 0.9314, 0.869, 0.9068], ["O", 0.7067, 0.2823, 0.8919], ["La", 0.7956, 0.4764, 0.931], ["O", 0.7627, 0.7658, 0.7439], ["O", 0.3568, 0.9605, 0.7348], ["La", 0.5062, 0.98, 0.8043], ["N", 0.2548, 0.2968, 0.839], ["O", 0.6656, 0.3112, 0.9647], ["O", 0.0291, 0.4986, 0.6264], ["N", 0.5462, 0.4892, 0.6785], ["N", 0.3061, 0.0398, 0.7924], ["La", 0.8903, 0.3995, 0.7931], ["Ta", 0.4489, 0.8327, 0.7235], ["Ta", 0.5107, 0.3259, 0.6518], ["O", 0.161, 0.838, 0.964], ["N", 0.8172, 0.3422, 0.6955], ["Ta", 0.3172, 0.0051, 0.9459], ["O", 0.9247, 0.2095, 0.818], ["O", 0.994, 0.002, 0.9662], ["N", 0.1673, 0.3276, 0.961], ["O", 0.0311, 0.7088, 0.8031], ["O", 0.8556, 0.1598, 0.9644], ["O", 0.0085, 0.5747, 0.9037], ["La", 0.6558, 0.0918, 0.6608], ["O", 0.1496, 0.8195, 0.6285], ["O", 0.826, 0.675, 0.6277], ["Ta", 0.456, 0.8249, 0.8673], ["O", 0.4528, 0.7915, 0.907], ["O", 0.4892, 0.2319, 0.8475], ["La", 0.654, 0.2126, 0.7345], ["N", 0.9892, 0.8232, 0.8711], ["Ta", 0.1049, 0.9096, 0.7983], ["La", 0.277, 0.9726, 0.663], ["O", 0.1802, 0.2331, 0.7731], ["La", 0.2388, 0.0743, 0.87], ["Ta", 0.003, 0.1687, 0.6513], ["La", 0.7629, 0.7902, 0.8436], ["La", 0.2641, 0.5067, 0.7592], ["O", 0.1715, 0.0653, 0.7131], ["La", 0.5791, 0.6644, 0.9299], ["O", 0.3332, 0.6549, 0.9636], ["N", 0.1015, 0.0697, 0.9118], ["La", 0.8492, 0.2039, 0.868], ["O", 0.3595, 0.0185, 0.9066], ["O", 0.4753, 0.6743, 0.8463], ["O", 0.8619, 0.0182, 0.6801], ["O", 0.0066, 0.0131, 0.6295], ["O", 0.4419, 0.8809, 0.6848], ["N", 0.0879, 0.3041, 0.6873], ["N", 0.4493, 0.6516, 0.7225], ["Ta", 0.0969, 0.2069, 0.8105], ["O", 0.6363, 0.4984, 0.8906], ["Ta", 0.2839, 0.0812, 0.7463], ["La", 0.5899, 0.5068, 0.7249], ["O", 0.9932, 0.5027, 0.9639], ["La", 0.3309, 0.5194, 0.6612], ["Ta", 0.0309, 0.1646, 0.9414], ["N", 0.4718, 0.9986, 0.9631], ["La", 0.1646, 0.5281, 0.9292], ["O", 0.4121, 0.7702, 0.7702], ["O", 0.4872, 0.4855, 0.6267], ["O", 0.4802, 0.9982, 0.6282], ["O", 0.1928, 0.5125, 0.8724], ["O", 0.3396, 0.6642, 0.6278], ["O", 0.6636, 0.8488, 0.6282], ["La", 0.9674, 0.6906, 0.7358], ["O", 0.0552, 0.9268, 0.7602], ["N", 0.9357, 0.2741, 0.7462], ["N", 0.1737, 0.4779, 0.8088], ["N", 0.6164, 0.9897, 0.8544], ["La", 0.0551, 0.6455, 0.8582], ["O", 0.9643, 0.2501, 0.9127], ["La", 0.6554, 0.0252, 0.9317], ["N", 0.6418, 0.9529, 0.7371], ["O", 0.3063, 0.8432, 0.8488], ["O", 0.5062, 0.5635, 0.7756]]}, "definitions": "The barrier for holes is the channel's valence edge less the insulator's, and that for electrons is the insulator's conduction edge less the channel's. By our own rule, the glass's valence edge passes over one filled level for every 20 anions, which in oxides usually puts it 0.2 to 0.7 eV under the highest, and with nitrogen can put it further. Its conduction edge passes over up to as many empty levels that are spread over fewer than ten atoms.", "run_times": ["r²SCAN and HSE06 on the channel's crystal (8 atoms): 8 s on 16 vCPUs (Intel Xeon).", "melt, quench and vibrations of the glass with PET-MAD, 6 runs (93 atoms): 673 to 1,514 s each on 4 vCPUs (AMD EPYC, Intel Xeon).", "r²SCAN relaxation of the glass in the DFT code, 6 runs (93 atoms): 233 to 948 s each on 16 vCPUs (Intel Xeon).", "levels of the glass in the DFT code, once with HSE06 and twice with dielectric-dependent PBE0, 6 runs (93 atoms): 423 to 927 s each on 16 vCPUs (Intel Xeon).", "melt and quench of the insulator on the channel with PET-MAD, 10 runs (271 atoms): 993 to 2,870 s each on 16 vCPUs (AMD EPYC).", "r²SCAN relaxation of the stack in the DFT code, 10 runs (367 atoms): 257 to 875 s each on 16 vCPUs (Intel Xeon)."]}